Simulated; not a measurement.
{"formula": "K3Y3TiS8", "space_group": "R-3m", "property": "effective masses", "method": {"name": "r²SCAN+rVV10 without spin–orbit coupling or phonons, as the bare bands' conductivity masses, averaged over each edge's carriers at 300 K", "program": "The DFT code and BoltzTraP2 26.3.1", "known_error": "In our tests against HSE06 with spin–orbit coupling, r²SCAN's mean masses were 8% off for the electrons of 12 semiconductors and 13% off for the holes of nine, which were mostly too light."}, "notes": ["A carrier's mass is the harmonic mean over directions.", "The distance to the next band is the least at one k-point, among the states within 0.1 eV of the edge.", "Spin–orbit coupling splits a degenerate valence top, and can make the holes' density-of-states mass lighter.", "The remaining notes are on the crystal's structure and ground state.", "The gap in r²SCAN+rVV10 is typically 20 to 30% too narrow, by our tests."], "structure": {"cell": {"a": 7.799, "c": 22.168}, "sites": [["K", "9d", 0.5, 0, 0.5], ["Y", "9e", 0.5, 0, 0], ["Ti", "3a", 0, 0, 0], ["S", "6c", 0, 0, 0.265], ["S", "18h", 0.1528, 0.8472, 0.0635]], "relaxed_in": "r²SCAN+rVV10", "starting_structure": "a calculated one from the Alexandria database"}, "values": {"electron_mass_mₑ": 2.0, "electron_masses_by_direction_mₑ": {"in the ab plane": 1.5, "along c": 6.3}, "electron_density_of_states_mass_mₑ": 2.0, "effective_density_of_conduction_states_at_300_K_per_cm3": 6.9e+19, "conduction_bottom_at": "Γ", "distance_to_the_next_conduction_band_eV": 0.05, "hole_mass_mₑ": 0.85, "hole_masses_by_direction_mₑ": {"in the ab plane": 0.59, "along c": 9.2}, "hole_density_of_states_mass_mₑ": 2.0, "effective_density_of_valence_states_at_300_K_per_cm3": 6.9e+19, "valence_top_at": "Γ", "distance_to_the_next_valence_band_eV": 0.0}, "ground_state": {"method": "r²SCAN+rVV10", "program": "dft", "energy_above_hull_meV_per_atom": 39, "magnetic_order": "none"}, "notes_on_the_results": {"notes": ["Two bands meet at the valence top, to within 5 meV."]}, "run_times": {"this_property": ["r²SCAN+rVV10 single point with band energies, 5 runs (15 atoms, 25 k-points): from 6 s (bands at 24 k-points) to 49 s (bands at 320 k-points) on 16 vCPUs (Intel Xeon), summing to 1.7 min.", "r²SCAN+rVV10 single point with band energies (15 atoms, 25 k-points, bands at 15 k-points): 14 s on 4 vCPUs (Intel Xeon).", "BoltzTraP2, band interpolation and Boltzmann transport (15 atoms, 6 bands, 247 irreducible k-points): 17 s on 4 vCPUs (AMD EPYC).", "Together these used 30 vCPU-minutes."]}}